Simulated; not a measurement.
{"formula": "Ag2FeF8", "space_group": "P-3m1", "property": "magnetic moments under pressure", "method": {"name": "r²SCAN+U (U = 2.5 eV on Fe), from cells of slightly less and more volume with the shape and atoms relaxed, at 0 K", "program": "dft", "known_error": "In our tests of r²SCAN on three strongly magnetic metals, the net moment's fall with pressure was within 12% of the measured one in two of them, but three times too small in YFe₂, and in 29 crystals whose d ln m/d ln V was 1 or more, another meta-GGA found no magnetic order in half, and typically differed by a factor of two in the rest."}, "notes": ["The remaining notes are on the crystal's structure and ground state.", "r²SCAN+U can choose the wrong magnetic order, or give one to a crystal that really has none."], "caution": "Some of these results are doubtful; see the notes after them.", "values": {"log_moment_slope_with_log_volume": 0.09, "hydrostatic_bulk_modulus_GPa": 82.5}, "structure": {"cell": {"a": 6.439, "c": 4.159}, "sites": [["Ag", "2d", "1/3", "2/3", 0.251], ["Fe", "1a", 0, 0, 0], ["F", "2d", "1/3", "2/3", 0.7497], ["F", "6i", 0.1396, 0.8604, 0.242]], "relaxed_in": "r²SCAN+U (U = 2.5 eV on Fe)", "starting_structure": "a calculated one from the Alexandria database"}, "ground_state": {"method": "r²SCAN+U", "program": "dft", "energy_above_hull_meV_per_atom": 147, "magnetic_order": "antiferromagnetic"}, "notes_on_the_results": {"notes": ["With 2% less and more volume (steps of 0.02 in ln V), and the shape and atoms relaxed, in the same magnetic order, the pressure changes by +1.73 and −1.57 GPa, which is a bulk modulus of 82.5 GPa. Each 1% of volume changes a by 0.37% and c by 0.26%.", "The integral of the spin density's size, which is 0.50 μB per atom, changes by −0.20% when squeezed and by +0.16% when stretched, so d ln m/d ln V is 0.09.", "In this method a strain lowers the structure's energy, so it is mechanically unstable, and these results are for it with its symmetry kept.", "The remaining notes are on the crystal's structure and ground state.", "The crystal comes out as a metal with its U, which suits insulators: a U favours moments, and an order of charges or orbitals that would open a gap can be missed."]}, "run_times": {"this_property": ["r²SCAN+U relaxation in a fixed cell, 5 runs (22 atoms, 384 k-points, spin-polarised): from 41 s (2 steps) to 2.2 min (4 steps) on 16 vCPUs (Intel Xeon), summing to 6.3 min."]}}